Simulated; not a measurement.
{"formula": "CaCr2O4", "space_group": "Pmmn", "property": "altermagnetism and spin splitting", "method": {"name": "r²SCAN+U (U = 1 eV on Cr)", "program": "dft", "known_error": "Its classing of a given order agreed with a second analysis for all 137 antiferromagnets in our tests, so it is as sure as the calculated order and structure."}, "notes": ["The remaining notes are on the crystal's structure and ground state.", "A real form can lie above another if it is made at high pressure or temperature. DFT can also misrank two forms, as r²SCAN puts rutile above anatase, and hcp Co above bcc.", "In our tests on oxides, the gap in r²SCAN with a U missed measured ones by 0.5 eV on average, and was about as often too wide as too narrow.", "r²SCAN+U can choose the wrong magnetic order, or give one to a crystal that really has none."], "values": {"is_altermagnet": false, "largest_spin_moment_within_a_sphere_μB": 2.43, "best_other_order_less_best_altermagnet_meV_per_magnetic_atom": -4.3}, "measured": ["Measured on CaCr2O4 (Pnma): ordered moment 2.88 μB (for Cr, 1.5 K, neutron powder diffraction)."], "structure": {"origin_choice": 2, "cell": {"a": 5.852, "b": 11.034, "c": 5.075}, "sites": [["Ca", "2a", 0.25, 0.25, 0.1488], ["Ca", "2b", 0.25, 0.75, 0.4619], ["Cr", "4c", 0, 0, 0], ["Cr", "4e", 0.25, 0.0088, 0.5101], ["O", "4e", 0.25, 0.0985, 0.8439], ["O", "4e", 0.25, 0.5881, 0.18], ["O", "8g", 0.0031, 0.6006, 0.6647]], "relaxed_in": "r²SCAN+U (U = 1 eV on Cr)", "starting_structure": "a measured one from the Crystallography Open Database"}, "ground_state": {"method": "r²SCAN+U", "program": "dft", "energy_above_hull_meV_per_atom": 11, "magnetic_order": "antiferromagnetic"}, "notes_on_the_results": {"notes": ["In the calculated order, spins are opposed in all of the Cr1–Cr2 pairs at 2.89 Å and in none of the Cr1–Cr1 pairs at 2.93 Å. An element's sites are numbered as they come in the structure. The real crystal's pattern can be another.", "It isn't an altermagnet, since a translation takes one spin's atoms to the other's, which makes the two spins' bands the same at every k-point. Of the orders that were searched, the best altermagnet lies 4.3 meV per Cr higher. That compares the best order of each sort on the structure and k-points of the search's rougher runs, and so leaves out what each gains by relaxing.", "The remaining notes are on the crystal's structure and ground state.", "The crystal lies 11 meV per atom above another structure of this formula, a measured one (COD 2002210) in space group Pnma."]}}